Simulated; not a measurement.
{"formula": "Sc2Zr2BiSb", "space_group": "I4mm", "property": "optical response and colour of a metal", "method": {"name": "r²SCAN", "program": "dft", "known_error": "In our tests on 21 metals, its reflectance near 633 nm missed the measured one by 4 percentage points in the median, but by 19 to 28 in copper, TiN and AuAl₂, and in an earlier test by 38 in VN."}, "notes": ["The spectrum is that of independent particles, without local fields or spin–orbit coupling. The free electrons' damping isn't calculated, but taken as 0.1 eV. The transitions between bands are smeared by 0.1 eV, and their lifetimes, which would smooth peaks and dips, are left out.", "A reflectance is a flat surface's at normal incidence, and the colour is that of its mirror reflection in daylight. They and ε are means over polarisations. The film is free-standing and has that mean ε, and the sunlight is AM1.5G. The sphere is far smaller than the wavelength, and a value for a range is a mean over photon energy. The dip is the lowest clear local minimum from 390 to 750 nm, and its place is only rough.", "The lowest plasmon is taken as the first energy at which ε₁ rises through zero with an ε₂ under 2, or under 5 if that zero is sharp. The strongest peak of energy loss can lie far higher. Over 8 eV ε₁ often grazes zero, so the plasmon can be many eV wide, and another zero could have counted. Its energy hasn't been tested against measurement."], "values": {"unscreened_plasma_energy_of_free_electrons_eV": 3.32, "least_unscreened_plasma_energy_over_polarisations_eV": 2.43, "polarisation_of_plasmon_and_onset": "across c", "lowest_plasmon_eV": 16.1, "interband_onset_eV": null, "reflectance_percent": {"450 nm": 42, "550 nm": 39, "633 nm": 47, "650 nm": 48}, "permittivity_at_633_nm": {"ε1": 0.79, "ε2": 14}, "dip_in_reflectance": {"wavelength_nm": 520, "reflectance_percent": 37}, "interband_ε2": {"0.5 eV": 66, "0.75 eV": 39, "1 eV": 19, "1.25 eV": 17, "1.5 eV": 16, "2 eV": 13, "3 eV": 14, "5 eV": 11}, "colour_CIELAB": {"L*": 70, "a*": 7, "b*": -1, "C*": 7}, "sunlight_absorbed_by_an_opaque_piece_percent": 49, "daylight_through_a_10_nm_film_percent": 37, "width_of_hyperbolic_range_eV": 0.0, "absorption_of_a_small_sphere_in_water_um2_per_um3": {"400 to 700 nm": 15, "700 to 1350 nm": 7.1}, "mean_interband_ε2_from_800_to_2500_nm": 29}, "structure": {"cell": {"a": 4.206, "c": 16.06}, "sites": [["Sc", "2a", 0, 0, 0], ["Sc", "2a", 0, 0, 0.3457], ["Zr", "4b", 0, 0.5, 0.1681], ["Bi", "2a", 0, 0, 0.8132], ["Sb", "2a", 0, 0, 0.5296]], "relaxed_in": "r²SCAN", "starting_structure": "a calculated one from the Open Quantum Materials Database"}, "ground_state": {"method": "r²SCAN", "program": "dft", "energy_above_hull_meV_per_atom": 11, "magnetic_order": "none"}, "notes_on_the_results": {"notes": ["The free electrons' plasma energy is 3.32 eV (3.7 across c and 2.4 along c). The plasmon is given for light polarised across c, where the crystal conducts best. That polarisation's ε₁ first rises through zero at 1.97 eV, but with an ε₂ of 11 that is too damped to count as a plasmon. The lowest zero that is sharp, or has little loss, is the plasmon at 16.10 eV.", "Up to 8 eV, the mean ε₂ of the transitions between bands has a local peak of 14 at 2.9 eV. For light polarised across c, the ε₂ of the transitions between bands is already over 1 at 0.3 eV, the lowest energy that is looked at, so no onset is given. A clear window, in which it stays under 1 just above the plasmon, is looked for only where the plasmon lies under 5 eV.", "At 633 nm, by axis, ε is −0.14 + 11i across c and 2.7 + 20i along c. Depending on the polarisation, it reflects 44% across c and 52% along c, a contrast of 7 points by the unrounded values.", "Between 0.5 and 5 eV, a small sphere of it in water absorbs with its most prominent peak at 2.24 eV, where its cross-section for each volume is 16 μm² per μm³ and ε is 3.2 + 9.6i for the polarisation that absorbs most. By 5 eV that cross-section has risen further, to 44. The sphere's plasmon needs ε₁ near −3.5 and a small ε₂.", "From 0.78 eV to 1.96 eV, ε₁ is negative for one polarisation and positive for another, and that is the widest of several such stretches. But to count as hyperbolic it has to be larger in size than ε₂ in both, and no such range is 0.05 eV wide. Within that stretch it comes nearest at 1.07 eV, where ε is −13 + 22i across c and 9.2 + 16i along c."]}, "run_times": {"this_property": ["r²SCAN single point with independent-particle optics (6 atoms, 400 k-points, 200-point k-mesh for the optics, 101 bands, k·p interpolation between the k-points): 47 s on 4 vCPUs (AMD EPYC)."]}}